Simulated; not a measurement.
{"formula": "BaZn2As2", "space_group": "Pnma", "property": "point defect", "of": {"defect": "As vacancy", "site": ["As", "4c", 0.3504, 0.25, 0.0399]}, "method": {"name": "DD-RSH-CAM supercell at one k-point, with the atoms held where r²SCAN left them after a search in PBEsol, and corrected for its size", "program": "VASP 6.6.1, with our DFT code for the band gap and the permittivities, and pydefect 0.10.1 for the correction", "known_error": "Seven anion vacancies' levels were 0.2 eV from measured ones on average."}, "notes": ["Those differ slightly, which adds to the error of any difference between the runs, and can by itself fail a check.", "A shallow level's depth isn't the hybrid's own, since the model takes its mass and permittivity from the study in r²SCAN."], "caution": "Some of these results are doubtful; see the notes after them.", "values": {"host_band_gap_eV": 0.75, "stable_charges": [1, 0], "further_charges_may_be_stable": true, "transition_levels": [{"charges": "+1/0", "above_valence_band_eV": 0.75, "below_conduction_band_eV": 0.0, "kind": "shallow donor"}]}, "structure": {"cell": {"a": 10.032, "b": 4.246, "c": 10.874}, "sites": [["Ba", "4c", 0.247, 0.25, 0.3262], ["Zn", "4c", 0.048, 0.25, 0.6172], ["Zn", "4c", 0.099, 0.25, 0.0505], ["As", "4c", 0.3504, 0.25, 0.0399], ["As", "4c", 0.4788, 0.25, 0.6595]], "relaxed_in": "r²SCAN", "starting_structure": "a measured one from the Crystallography Open Database"}, "ground_state": {"method": "r²SCAN", "program": "our DFT code", "energy_above_hull_meV_per_atom": 0, "magnetic_order": "none"}, "notes_on_the_results": {"notes": ["Charges from +3 to −3 were calculated, in a supercell of 60 atoms whose images lie 10.0 Å apart. There, at one mean-value k-point, away from Γ, VASP relaxed 24 defect structures with PBEsol, and then, with r²SCAN, the best at each charge that the defect held. A relaxation stops, often at its first step in the second functional, once it is predicted to gain under 4 meV more in the first or 8 meV in the second, and that gain is counted. One that runs out of steps may have up to 50 meV left. The size correction (after Kumagai and Oba) uses a static permittivity of 19 to 24 by axis, from our DFT code's perturbation theory with r²SCAN. That functional gives this crystal a direct gap of only 0.54 eV, so the permittivity is a rough one, from a coarse k-mesh that avoids the points of high symmetry. Of two sites it is on the one that is lowest at a charge of +3, by 0.22 eV in PBEsol. Its other charges were started only there, and on another site its levels may differ.", "VASP then ran DD-RSH-CAM on six of the defect's structures and on the perfect cell, with the atoms held. Those are the states that were stable in r²SCAN or might become so, and the hybrid hasn't tested any other charge. The valence-band top is the perfect cell's highest level, moved by r²SCAN's step from its k-point to the true top, and the gap of 0.8 eV is DD-RSH-CAM's by our DFT code. DD-RSH-CAM's share of exact exchange falls from 100% at short range to 8% at long range, which is the inverse of the crystal's electronic permittivity, and is half way between at 0.4 Å.", "As the Fermi level rises through the gap, the defect's charge seems to go from +1 to 0. (+1/0) is shallow: no deeper state of its electron was found, and a hydrogen-like model with a calculated band mass of 0.34 free-electron masses binds it by under 0.01 eV. No negative state was found to be stable in the gap (though the crossing (+1/−1) lies only 0.15 eV inside the conduction band).", "Counting from the valence-band top, the study from r²SCAN's energies, in HSE06's gap of 0.8 eV, has (+1/−1) at 0.59 eV; (−1/−2) at 0.62 eV. That puts (+1/−1) 0.19 eV and (−1/−2) 0.16 eV below HSE06's conduction-band bottom.", "At a charge of +1, its 4 nearest Zn (at first 2.50 to 2.62 Å away) move by up to 0.2 Å outwards and 0.2 Å inwards.", "At a charge of −1, DD-RSH-CAM leaves a force of 0.8 eV/Å, net of any in the perfect cell, on an atom of a localised state that misses being stable by 0.30 eV, so that state might gain up to some tenths of an eV by relaxing.", "The study in r²SCAN has these doubts, which the hybrid hasn't tested. With the Fermi level at the conduction-band bottom, Zn on As's site and a distant vacancy of Zn together cost 0.7 eV less, so there this vacancy may turn into such a pair. A separate search, for the crystal's doping limits, found this defect lower, with a formation energy at the valence-band top of 2.88 eV at a charge of −2, though perhaps on another site. So a stable charge or a level may be missing or wrong here.", "The remaining notes are on the crystal's structure and ground state.", "Learned potentials relaxed some other structures of this formula and put them higher, and DFT didn't calculate them, so one may still be lower.", "At its size, the gap in r²SCAN is typically 20 to 40% too narrow, by our tests, and can be under half the real one."]}, "run_times": {"this_property": ["Our DFT code, r²SCAN DFPT permittivity and Born charges with their ground state (20 atoms, 84 k-points, further k-points of its own for the field's response): 9.5 min on 16 vCPUs (Intel Xeon).", "Our DFT code, RPA@r²SCAN dielectric matrix at one q-point with its ground state (20 atoms, 2 k-points, 1,932 empty bands, 150 eV screening cutoff): 1.8 min on 16 vCPUs (AMD EPYC).", "Our DFT code, DD-RSH-CAM single point (20 atoms, 32 k-points): 2.1 min on 32 vCPUs (Intel Xeon).", "Our DFT code, r²SCAN single point (20 atoms, 24 k-points): 17 s on 4 vCPUs (Intel Xeon 6975P-C).", "Our DFT code, HSE06 single point (20 atoms, 32 k-points): 1.8 min on 32 vCPUs (AMD EPYC).", "Our DFT code, r²SCAN single point with band energies (20 atoms, 63 k-points, bands at 4 k-points): 18 s on 4 vCPUs (AMD EPYC 9R45).", "Our DFT code, r²SCAN DFPT permittivity and Born charges with their ground state (20 atoms, 20 k-points): 46 s on one H100 GPU.", "Our DFT code, r²SCAN DFPT Γ-point phonons with their ground state (20 atoms, 20 k-points): 24 min on 16 vCPUs (AMD EPYC).", "pydefect, finite-size charge corrections, 32 runs: 2 to 3 s each on 4 vCPUs, summing to 79 s.", "Its runs, timed or not, include those on the perfect crystal, and the semilocal search for the defect's structures."]}}